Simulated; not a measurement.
{"formula": "Ti2PtN", "space_group": "R-3m", "property": "relaxed structure and formation energy", "method": {"name": "r²SCAN", "program": "dft", "known_error": "On compounds other than oxides and halides in our tests, it missed measured formation enthalpies by 0.06 eV per atom and volumes by 1.6% on average. Its competing phases and elements may have used any of our builds. Put on one zero, their energies agreed within 0.13 meV per atom in nine of ten, but about one magnetic run in fifty ended in another state."}, "notes": ["A learned potential took the relaxation's first steps, and DFT finished it. No distortion of lower symmetry was looked for, except any that an order of spins or orbitals brings, so the crystal may be unstable against one.", "The values with spin–orbit coupling rest on a further run, with no atom moved. All the others leave it out.", "The hull is built from a list of measured and predicted phases of these elements, in the same method. Most of those were relaxed by a learned potential and then loosely by DFT, which in a few left the potential's cell as it was.", "In our tests the cohesive energies of 22 transition metals missed by 0.4 eV per atom on average, and a compound carries its elements' errors in proportion.", "The states at the Fermi level are averaged over about 0.1 eV.", "The formation energy is relative to ω-Ti (lower in r²SCAN than its usual form), fcc Pt and N₂ molecules."], "structure": {"cell": {"a": 2.955, "c": 20.099}, "sites": [["Ti", "6c", 0, 0, 0.2249], ["Pt", "3a", 0, 0, 0], ["N", "3b", 0, 0, 0.5]], "relaxed_in": "r²SCAN", "before_relaxation": {"source": "a calculated one from the Alexandria database", "space_group": "R-3m", "cell": {"a": 2.973, "c": 20.202}, "sites": [["Ti", "6c", 0, 0, 0.2248], ["Pt", "3a", 0, 0, 0], ["N", "3b", 0, 0, 0.5]]}}, "values": {"formation_energy_eV_per_atom": -1.397, "energy_above_hull_meV_per_atom": 78, "cohesive_energy_eV_per_atom": 6.36, "band_gap_eV": 0.0, "states_at_fermi_level_per_eV_per_atom": 0.52, "unenhanced_sommerfeld_coefficient_mJ_per_K2_per_mol_of_atoms": 1.23, "density_g_per_cm3": 9.99, "volume_Å3_per_atom": 12.66, "magnetic_order": "none", "formation_energy_with_spin_orbit_eV_per_atom": -1.392, "band_gap_with_spin_orbit_eV": 0.0, "states_at_fermi_level_with_spin_orbit_per_eV_per_atom": 0.55, "dimensions_of_bonding": 3, "is_polar": false, "nearest_neighbours_Å": {"Ti–N": 2.07, "Ti–Pt": 2.77}, "neighbours": {"Ti": "3 N at 2.07 Å, 3 Pt at 2.77 Å and 9 Ti (3 at 2.90 and 6 at 2.95 Å)", "Pt": "6 Ti at 2.77 Å and 6 Pt at 2.95 Å [cuboctahedron]", "N": "6 Ti at 2.07 Å [NTi₆ octahedron]"}, "lowest_mixture_of_other_formulas": [{"formula": "Ti6N5", "space_group": "C2/m", "share_of_atoms": 0.55, "formation_energy_eV_per_atom": -1.854, "structure_is_from": "Alexandria"}, {"formula": "TiPt", "space_group": "P2_1/m", "share_of_atoms": 0.25, "formation_energy_eV_per_atom": -1.005, "structure_is_by_analogy": true}, {"formula": "Ti3Pt5", "space_group": "Ibam", "share_of_atoms": 0.2, "formation_energy_eV_per_atom": -1.021, "structure_is_from": "the Materials Project"}], "energy_above_that_mixture_meV_per_atom": 78}, "notes_on_the_results": {"notes": ["Through its 3 N, Ti shares edges with 3 Ti, and corners with 9 Ti (Ti–N–Ti 91 to 180°). That count leaves out Pt.", "Another structure of this formula, one from Alexandria in space group Cmcm, lies 57 meV per atom below the crystal. That structure has a formation energy of −1.454 eV per atom and 12.6 Å³ per atom, and is listed with 8 atoms in its primitive cell. On its own mesh of k-points, that structure's gap is zero in r²SCAN.", "No lower state came from starting with parallel or opposed spins."]}, "run_times": {"relaxation_and_ground_state": ["The learned potential PET-MAD, first guess at the structure, which DFT may not use (4 atoms): 11 s on 4 vCPUs (AMD EPYC).", "r²SCAN single point, 9 runs: from 7 s (4 atoms, 722 k-points, light settings) to 14 s (8 atoms, 361 k-points, spin-polarised, light settings) on 4 vCPUs (Intel Xeon), summing to 91 s.", "r²SCAN single point, 2 runs (8 atoms, 392 k-points, spin-polarised, light settings): 14 s each on 16 vCPUs (Intel Xeon).", "r²SCAN relaxation (4 atoms, 800 k-points, 6 steps): 14 s on 4 vCPUs (Intel Xeon).", "r²SCAN relaxation (4 atoms, 5,324 k-points, 5 steps): 18 s on 16 vCPUs (Intel Xeon).", "r²SCAN single point with band energies (4 atoms, 1,024 k-points, bands at 522 k-points): 12 s on 4 vCPUs (Intel Xeon).", "r²SCAN single point with density of states (4 atoms, 3,200 k-points): 20 s on 4 vCPUs (Intel Xeon).", "r²SCAN+SOC single point with density of states (4 atoms, 3,200 k-points): 20 s on 16 vCPUs (Intel Xeon).", "Together these used 27 vCPU-minutes."]}}